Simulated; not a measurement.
{"formula": "Sc8CoAl2", "space_group": "Immm", "property": "plasma frequency and Fermi velocity", "method": {"name": "r²SCAN", "program": "The DFT code and BoltzTraP2 26.3.1", "known_error": "In our tests on 28 metals, its plasma frequencies missed the measured ones by 13% in the median and were mostly too high, most of all in the magnets Fe and FeSn, at 1.7 and 2.6 times the measured."}, "notes": ["BoltzTraP2 interpolated the bands from 408 irreducible k-points. The sums over the Fermi surface are at 300 K, without spin–orbit coupling. The plasma frequency is Drude's, unscreened. All electrons are taken to have one mean free path λ, which isn't calculated. Correlations that make electrons heavier are left out.", "These are the figures of the magnetic order that is given, and can change much with that order.", "The remaining notes are on the crystal's structure and ground state.", "r²SCAN puts the magnetic metals Cr, Fe and Co too low in energy beside many of their compounds, so one that has been made can seem unstable, most of all where that element is among its competing phases.", "r²SCAN can give a metal moments that are too large, or that the real one lacks, and can choose the wrong order."], "values": {"plasma_frequency_eV": 2.32, "rms_fermi_velocity_1e5_m_per_s": 2.38, "resistivity_times_mean_free_path_1e-16_ohm_m2": 23.0, "lowest_plasma_frequency_eV": 1.86, "highest_plasma_frequency_eV": 2.68, "resistivity_times_mean_free_path_along_best_axis_1e-16_ohm_m2": 17.7, "resistivity_times_mean_free_path_along_worst_axis_1e-16_ohm_m2": 37.0, "spin_polarisation_of_current_percent": 13}, "structure": {"cell": {"a": 4.973, "b": 6.409, "c": 14.556}, "sites": [["Sc", "4g", 0, 0.248, 0], ["Sc", "4i", 0, 0, 0.191], ["Sc", "8l", 0, 0.2382, 0.3736], ["Co", "2b", 0, 0.5, 0.5], ["Al", "4j", 0.5, 0, 0.3148]], "relaxed_in": "r²SCAN", "starting_structure": "a calculated one from the Alexandria database"}, "ground_state": {"method": "r²SCAN", "program": "dft", "energy_above_hull_meV_per_atom": 45, "magnetic_order": "ferrimagnetic"}, "notes_on_the_results": {"notes": ["The plasma frequency is 2.68 eV along b, 2.36 along a and 1.86 along c, with a root mean square of 2.32.", "The resistivity times λ is 17.7 × 10⁻¹⁶ Ω m² along b, 21.4 along a and 37.0 along c, with a harmonic mean of 23.0.", "The mean plasma frequency is 1.75 eV for the majority spin and 1.53 eV for the minority spin, which add in squares. In these sums the two spins have 0.42 and 0.35 states per eV and atom, with root-mean-square velocities of 2.41 and 2.33 × 10⁵ m/s. With one relaxation time, the current's spin polarisation is 13%, in favour of the majority spin."]}, "run_times": {"this_property": ["r²SCAN single point with band energies, 5 runs (11 atoms, 480 k-points, spin-polarised): from 27 s (bands at 65 k-points) to 43 s (bands at 320 k-points) on 16 vCPUs (AMD EPYC), summing to 3.0 min.", "BoltzTraP2, band interpolation and Boltzmann transport, 3 runs (11 atoms, 16 bands): from 4 s (65 irreducible k-points) to 5 s (408 irreducible k-points) on 4 vCPUs (Intel Xeon), summing to 13 s.", "Together these used 48 vCPU-minutes."]}}